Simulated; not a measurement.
{"formula": "Ba4SrAu3", "space_group": "Cc", "property": "Mössbauer parameters", "of": {"nucleus": "197Au"}, "method": {"name": "r²SCAN", "program": "dft", "known_error": "Those of linear gold(I) were 11 to 38% too small, and those of square-planar gold(III) up to 1.9 mm/s off, most of all where the measured one is near zero."}, "notes": ["Spin–orbit coupling is left out, which can move the gradients at and beside Au. In our tests it moved some heavy elements' by next to nothing, and Bi's in Bi₂Se₃ by over half.", "Where the asymmetry is near 1, the signs and Vzz's axis say little.", "The line was fitted to shifts from −1.47 to +2.45 mm/s, so one outside that range may be further off."], "structure": {"cell": {"a": 15.801, "b": 8.164, "c": 12.015, "beta": 112.52}, "sites": [["Ba", "4a", 0, 0.1612, 0], ["Ba", "4a", 0.0933, 0.3248, 0.7013], ["Ba", "4a", 0.1884, 0.164, 0.4066], ["Ba", "4a", 0.2905, 0.3322, 0.102], ["Sr", "4a", 0.3987, 0.1687, 0.8016], ["Au", "4a", 0.0896, 0.4994, 0.449], ["Au", "4a", 0.2057, 0.002, 0.6642], ["Au", "4a", 0.486, 0.4916, 0.7462]], "relaxed_in": "r²SCAN", "starting_structure": "a calculated one from the Alexandria database"}, "values": {"sites": {"Au1": {"isomer_shift_mm_per_s": null, "quadrupole_splitting_mm_per_s": -0.89, "Vzz_1e21_V_per_m2": -7.39, "asymmetry": 0.95, "Vzz_axis": "at 26° to its shortest bond (to Sr)"}, "Au2": {"isomer_shift_mm_per_s": null, "quadrupole_splitting_mm_per_s": -0.69, "Vzz_1e21_V_per_m2": -6.31, "asymmetry": 0.42, "Vzz_axis": "along its bonds to Ba and Sr"}, "Au3": {"isomer_shift_mm_per_s": null, "quadrupole_splitting_mm_per_s": -0.58, "Vzz_1e21_V_per_m2": -5.17, "asymmetry": 0.57, "Vzz_axis": "at 22° to its shortest bond (to Sr)"}}}, "ground_state": {"method": "r²SCAN", "program": "dft", "energy_above_hull_meV_per_atom": 16, "magnetic_order": "none"}, "notes_on_the_results": {"notes": ["The parameters are for atoms at rest. Velocities are for the γ ray of 77.3 keV. The splitting has the sign of eQVzz, for the ground level's tabulated quadrupole moment Q of +547 mb (Stone, IAEA, INDC(NDS)-0833, 2021). A site's number counts its element's sites in the structure's order.", "At Au1 the isomer shift comes out as +8.56 mm/s.", "At Au2 the isomer shift comes out as +8.53 mm/s.", "At Au3 the isomer shift comes out as +8.63 mm/s.", "By Löwdin's projections in the DFT code, Au1's d orbitals hold 9.71 electrons, and dxy + dx²−y² − (dxz + dyz)/2 − dz² is 0.00, with z along the axis of Vzz; Au2's d orbitals hold 9.71 electrons, and dxy + dx²−y² − (dxz + dyz)/2 − dz² is 0.00, with z along the axis of Vzz; Au3's d orbitals hold 9.70 electrons, and dxy + dx²−y² − (dxz + dyz)/2 − dz² is 0.00, with z along the axis of Vzz. These counts move charge from anions to cations, so they compare only between sites with like neighbours, and to about 0.03 electron. A positive imbalance makes Vzz more positive, but uneven p orbitals, which aren't counted, often outweigh it.", "The isomer shift is against a source in Pt, from the density at the nucleus by a straight line that is fitted to the measured shifts of 12 sites. It misses those by nearly a fifth of their range, so the shift isn't given as a value."]}, "run_times": {"this_property": ["r²SCAN single point with electric field gradients (16 atoms, 288 k-points): 1.9 min on 16 vCPUs (Intel Xeon).", "r²SCAN single point with electric field gradients on a coarser k-mesh as a check (16 atoms, 144 k-points): 3.9 min on 4 vCPUs (Intel Xeon).", "r²SCAN single point (16 atoms, 144 k-points): 60 s on 16 vCPUs (AMD EPYC).", "Together these used 63 vCPU-minutes."]}}